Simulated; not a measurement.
{"formula": "YNi4CuSn2", "space_group": "R-3m", "property": "plasma frequency and Fermi velocity", "method": {"name": "r²SCAN", "program": "The DFT code and BoltzTraP2 26.3.1", "known_error": "In our tests on 28 metals, its plasma frequencies missed the measured ones by 13% in the median and were mostly too high, most of all in the magnets Fe and FeSn, at 1.7 and 2.6 times the measured."}, "notes": ["BoltzTraP2 interpolated the bands from 213 irreducible k-points. The sums over the Fermi surface are at 300 K, without spin–orbit coupling. The plasma frequency is Drude's, unscreened. All electrons are taken to have one mean free path λ, which isn't calculated. Correlations that make electrons heavier are left out."], "values": {"plasma_frequency_eV": 4.59, "rms_fermi_velocity_1e5_m_per_s": 4.91, "resistivity_times_mean_free_path_1e-16_ohm_m2": 12.1, "lowest_plasma_frequency_eV": 3.25, "highest_plasma_frequency_eV": 5.13, "resistivity_times_mean_free_path_along_best_axis_1e-16_ohm_m2": 9.81, "resistivity_times_mean_free_path_along_worst_axis_1e-16_ohm_m2": 23.1}, "structure": {"cell": {"a": 4.195, "c": 24.573}, "sites": [["Y", "3a", 0, 0, 0], ["Ni", "6c", 0, 0, 0.1331], ["Ni", "6c", 0, 0, 0.4035], ["Cu", "3b", 0, 0, 0.5], ["Sn", "6c", 0, 0, 0.2402]], "relaxed_in": "r²SCAN", "starting_structure": "a calculated one from the Alexandria database"}, "ground_state": {"method": "r²SCAN", "program": "dft", "energy_above_hull_meV_per_atom": 91, "magnetic_order": "none"}, "notes_on_the_results": {"notes": ["The plasma frequency is 5.13 eV in the ab plane and 3.25 along c, with a root mean square of 4.59. On their own k-mesh, these sums have 0.52 states per eV and atom at the Fermi level.", "The resistivity times λ is 9.81 × 10⁻¹⁶ Ω m² in the ab plane and 23.1 along c, with a harmonic mean of 12.1."]}, "run_times": {"this_property": ["r²SCAN single point with band energies (8 atoms, 432 k-points, bands at 80 k-points): 13 s on 4 vCPUs (AMD EPYC).", "r²SCAN single point with band energies, 2 runs (8 atoms, 432 k-points): 11 s (bands at 213 k-points) and 11 s (bands at 320 k-points) on 16 vCPUs (AMD EPYC).", "BoltzTraP2, band interpolation and Boltzmann transport, 2 runs (8 atoms, 6 bands): 6 s (80 irreducible k-points) and 6 s (213 irreducible k-points) on 4 vCPUs (Intel Xeon).", "Together these used 7.5 vCPU-minutes."]}}